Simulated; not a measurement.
{"formula": "RbAtBr2", "space_group": "R-3m", "property": "spin–orbit splittings at the band edges", "method": {"name": "r²SCAN with spin–orbit coupling", "program": "dft", "known_error": "In our tests on 11 semiconductors with no atom heavier than tellurium, r²SCAN's split-off energies were typically 5% under the measured ones (in Carrier and Wei, arXiv:cond-mat/0403409), while its gaps are usually too narrow, and its spin splittings have had only one test against measurement (Sakano et al., arXiv:1205.3005)."}, "notes": ["The bands, and so the gap, were made self-consistent with spin–orbit coupling, with no atom moved.", "The crystal has an inversion, which with time reversal keeps every level twofold, so no band's spins are split.", "Coordinates of k are in the reciprocal axes of the conventional cell.", "The remaining notes are on the crystal's structure and ground state.", "Nearly all the compounds of At from which the hull is built are copies of like elements' compounds, so a missing competing phase is likelier than usual.", "Spin–orbit coupling, left out unless a result names it, is strong in At. In our r²SCAN tests it raised four astatides' formation energies by 0.2 eV per At atom, lowered KAtF₄'s by as much, and narrowed the astatides' gaps by up to 0.9 eV.", "The gap of a halide in r²SCAN+rVV10 is typically 25 to 35% too narrow, by our tests.", "With spin–orbit coupling a gap in r²SCAN+rVV10 is usually too narrow, so it needn't be nearer the real one than the gap without."], "values": {"r²SCAN_gap_without_the_coupling_eV": 2.04, "r²SCAN_gap_with_the_coupling_eV": 1.61, "valence_top_at": "Γ", "conduction_bottom_at": "zone-boundary point k = (0, 0, 1.5)", "valence_spin_splitting_meV": 0, "valence_spin_splitting_coefficient_α_eV_Å": 0, "conduction_spin_splitting_meV": 0, "conduction_spin_splitting_coefficient_α_eV_Å": 0}, "structure": {"cell": {"a": 5.377, "c": 25.15}, "sites": [["Rb", "3a", 0, 0, 0], ["At", "3b", 0, 0, 0.5], ["Br", "6c", 0, 0, 0.3891]], "relaxed_in": "r²SCAN+rVV10", "starting_structure": "a guess, made by putting other elements into another crystal's structure, with its cell estimated from like compounds, by learned potentials and a fit to DFT's volumes"}, "ground_state": {"method": "r²SCAN+rVV10", "program": "dft", "energy_above_hull_meV_per_atom": 63, "magnetic_order": "none"}, "notes_on_the_results": {"notes": ["Without the coupling, neither edge is a threefold level that lies clear of the other bands, so no split-off energy is given."]}, "run_times": {"this_property": ["r²SCAN single point, 2 runs (4 atoms): 4 s (49 k-points) and 7 s (196 k-points) on 4 vCPUs (Intel Xeon).", "r²SCAN single point with band energies, 2 runs (4 atoms, 49 k-points): 4 s (bands at 6 k-points) and 9 s (bands at 35 k-points) on 4 vCPUs.", "r²SCAN+SOC single point with band energies (4 atoms, 49 k-points, with a search for the band edges over many further k-points): 20 s on 16 vCPUs (Intel Xeon).", "Together these used 6.9 vCPU-minutes."]}}